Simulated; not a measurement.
{"formula": "CaY2Cu2", "space_group": "P4/mbm", "property": "electric field gradients and quadrupole couplings", "method": {"name": "r²SCAN", "program": "dft", "known_error": "In our tests on 74 crystals, 83 quadrupole couplings of various elements lay typically 10% from the measured ones, and within 25% four times in five, though small ones can be far off."}, "notes": ["The gradients are for atoms at rest. Vzz is the tensor's principal value of largest size. A coupling is the size of eQVzz/h, for the isotope's tabulated quadrupole moment Q (Stone, IAEA, INDC(NDS)-0833, 2021)."], "caution": "Some of these results are doubtful; see the notes after them.", "values": {"sites": {"Ca": {"Vzz_1e21_V_per_m2": 1.96, "asymmetry": 0.0, "isotope": "43Ca", "quadrupole_coupling_size_MHz": 1.93, "highest_NQR_line_MHz": 0.414}, "Y": {"Vzz_1e21_V_per_m2": 5.61, "asymmetry": 0.18}, "Cu": {"Vzz_1e21_V_per_m2": -4.46, "asymmetry": 0.16, "Vzz_axis": "at right angles to c (towards a neighbouring Cu)", "isotope": "63Cu", "quadrupole_coupling_size_MHz": 23.7, "highest_NQR_line_MHz": 11.9}}}, "structure": {"cell": {"a": 7.938, "c": 3.852}, "sites": [["Ca", "2a", 0, 0, 0], ["Y", "4h", 0.1576, 0.6576, 0.5], ["Cu", "4g", 0.3804, 0.8804, 0]], "relaxed_in": "r²SCAN", "starting_structure": "a calculated one from the Alexandria database"}, "ground_state": {"method": "r²SCAN", "program": "dft", "energy_above_hull_meV_per_atom": 102, "magnetic_order": "none"}, "notes_on_the_results": {"notes": ["By Löwdin's projections, Cu's d orbitals hold 9.71 electrons, and dxy + dx²−y² − (dxz + dyz)/2 − dz² is 0.00, with z along the axis of Vzz. These counts move charge from anions to cations, so they compare only between sites with like neighbours, and to about 0.03 electron. A positive imbalance makes Vzz more positive, but uneven p orbitals, which aren't counted, often outweigh it.", "At Ca and Y, a coarser mesh of k-points may change the gradient by up to a quarter, or by 0.04 × 10²¹ V/m² where it is small."]}, "run_times": {"this_property": ["r²SCAN single point with electric field gradients, 2 runs (10 atoms): 16 s (792 k-points) and 24 s (1,664 k-points) on 16 vCPUs (Intel Xeon).", "r²SCAN single point (10 atoms, 400 k-points): 37 s on 4 vCPUs (Intel Xeon).", "Together these used 13 vCPU-minutes."]}}